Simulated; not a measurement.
{"formula": "Ti5GaAl4", "space_group": "P4/mmm", "property": "electron–phonon coupling and superconductivity", "method": {"name": "Harmonic phonons and their coupling to the electrons by linear response in r²SCAN, without spin–orbit coupling, and then the isotropic Eliashberg equations, with an assumed μ* of 0.13, the conventional value (arXiv:cond-mat/9604124), which we take at the phonons' root mean square energy", "program": "dft", "known_error": "In our tests on 39 superconductors it gave 0.3 to 5.5 times the measured transition temperature, and typically 1.3 times, on 20 its λ was typically 1.5 times the value inferred from experiment, and a few metals that hardly superconduct, or don't, got transitions of up to 12 K."}, "notes": ["The mesh of phonons stands for a supercell 11 Å wide. The electrons' smearing of 0.4 eV, with which the phonons were calculated, can hide a weak charge-density wave. For the sums over the Fermi surface, the phonons and their coupling were interpolated onto a much denser mesh.", "Spin fluctuations are left out, and if they are strong here they would lower the transition, or remove it.", "A transition temperature of zero means that none was found down to 0.1 K.", "Our own script gets the gap at 0 K, which is Δ and not 2Δ, from the isotropic transition by Mitrović's fit, the coherence length from that gap, and the penetration depth from λ and the plasma energy, as means over directions for a crystal without defects."], "caution": "Some of these results are doubtful; see the notes after them.", "structure": {"cell": {"a": 2.809, "c": 20.197}, "sites": [["Ti", "1a", 0, 0, 0], ["Ti", "2g", 0, 0, 0.2013], ["Ti", "2g", 0, 0, 0.4028], ["Ga", "1d", 0.5, 0.5, 0.5], ["Al", "2h", 0.5, 0.5, 0.1007], ["Al", "2h", 0.5, 0.5, 0.3021]], "relaxed_in": "r²SCAN", "starting_structure": "a guess, made by putting other elements into another crystal's structure, and relaxing or resizing it with learned potentials"}, "values": {"electron_phonon_coupling_lambda": 0.38, "lambda_by_the_element_that_moves": {"Ti": 0.22, "Ga": 0.06, "Al": 0.1}, "three_lowest_branches_share_of_lambda_percent": 28, "most_strongly_coupled_share_of_the_zone_that_gives_half_of_lambda_percent": 43, "superconducting_temperature_K": 0.25, "superconducting_temperature_at_other_mu_star_K": {"0.10": 0.69, "0.16": 0}, "superconducting_temperature_anisotropic_K": 0.9, "superconducting_temperature_by_mcmillans_formula_K": 0.29, "superconducting_temperature_by_allen_and_dynes_formula_K": 0.3, "superconducting_gap_meV": 0.039, "london_penetration_depth_nm": 48, "coherence_length_nm": 1700, "sommerfeld_coefficient_with_phonon_enhancement_mJ_per_K2_per_mol_of_formula_units": 24, "states_of_both_spins_at_fermi_level_per_eV_per_atom": 0.75, "plasma_energy_eV": 4.9, "root_mean_square_fermi_speed_1e6_m_per_s": 0.44, "coupling_weighted_logarithmic_mean_phonon_energy_meV": 23, "coupling_weighted_root_mean_square_phonon_energy_meV": 26, "lambda_times_mean_square_phonon_energy_meV2": 260, "phonon_energy_below_which_half_of_lambda_lies_meV": 23, "highest_phonon_energy_meV": 42}, "ground_state": {"method": "r²SCAN", "program": "dft", "energy_above_hull_meV_per_atom": 6, "magnetic_order": "none"}, "notes_on_the_results": {"notes": ["The anisotropic transition temperature is from equations that let the gap vary over the Fermi surface, and follow the density of states away from the Fermi level. At a quarter of that temperature, the middle 90% of the states at the Fermi level have gaps of 0.036 to 0.194 meV, a spread of 182% of their mean. With a transition under 1 K, that spread is unsure, and isn't among the values.", "With an eighth of the points on the mesh for the Fermi surface, λ comes out within 1%, and the transition within 0.1 K. The full mesh's density of states is within 3% of the converged one. The phonons' own mesh wasn't refined. At q = (0, 0, 0.5), q = (0.5, 0, 0.5) and q = (0.5, 0.5, 0.5) in the reciprocal axes of the cell that is given, where a distortion would double the primitive cell, the phonons are merely interpolated, so an instability there could be missed.", "The anisotropic transition temperature is over three times the isotropic one. It and the gaps' spread may rest on the coupling between a few states, which the mesh may not resolve."]}, "run_times": {"this_property": ["r²SCAN single point, 2 runs (10 atoms): 6 s (64 k-points) and 16 s (676 k-points) on 4 vCPUs (Intel Xeon).", "r²SCAN relaxation (10 atoms, 242 k-points, 3 steps): 16 s on 4 vCPUs (Intel Xeon).", "r²SCAN DFPT electron–phonon coupling with its ground state, Boltzmann resistivity and Eliashberg equations (10 atoms, 432 k-points, 16-point q-mesh, 8,192-point fine k- and q-mesh): 43 min on 60 vCPUs (Intel Xeon).", "Together these used 43 vCPU-hours."]}}